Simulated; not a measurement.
{"formula": "Zr3Zn3N", "space_group": "Fd-3m", "property": "Raman spectrum", "method": {"name": "harmonic modes at Γ, from force constants by perturbation theory in r²SCAN", "program": "The DFT code, with our own scripts for the modes and their symmetries", "known_error": "In our tests on 8 metals, half of 23 measured Raman lines were met within 2.1%, but three were 13 to 15% off."}, "notes": ["The lines' areas aren't calculated.", "The k-points can move a metal's low modes far: in our tests a denser mesh raised one by half in one metal, and made a large imaginary one real in another."], "caution": "Some of these results are doubtful; see the notes after them.", "values": {"lines_allowed_by_symmetry": 9, "strongest_line_cm-1": null, "strongest_line_percent_of_area": null, "strongest_line_efficiency_1e-9_per_cm_per_sr": null, "total_efficiency_1e-9_per_cm_per_sr": null, "lines": [{"frequency_cm-1": 109, "symmetry": "Eg", "kinetic_energy_and_motion": "Zr 95%"}, {"frequency_cm-1": 129, "symmetry": "T2g", "kinetic_energy_and_motion": "Zn 54%, Zr 46%"}, {"frequency_cm-1": 143, "symmetry": "T2g", "kinetic_energy_and_motion": "Zr 68%, Zn 32%"}, {"frequency_cm-1": 160, "symmetry": "Eg", "kinetic_energy_and_motion": "Zn 95%"}, {"frequency_cm-1": 173, "symmetry": "T2g", "kinetic_energy_and_motion": "Zn 96%"}, {"frequency_cm-1": 190, "symmetry": "A1g", "kinetic_energy_and_motion": "Zn 99%"}, {"frequency_cm-1": 201, "symmetry": "T2g", "kinetic_energy_and_motion": "Zr 83%, Zn 17%"}, {"frequency_cm-1": 203, "symmetry": "A1g", "kinetic_energy_and_motion": "Zr 99%"}, {"frequency_cm-1": 244, "symmetry": "T2g", "kinetic_energy_and_motion": "Zr 99%"}], "optical_modes_by_where_symmetry_allows_them": {"Raman": "2A1g + 2Eg + 5T2g", "infrared": "8T1u", "neither Raman nor infrared": "4A2u + 4Eu + 3T1g + 5T2u"}}, "structure": {"origin_choice": 2, "cell": {"a": 12.081}, "sites": [["Zr", "48f", 0.4377, 0.125, 0.125], ["Zn", "16c", 0, 0, 0], ["Zn", "32e", 0.2051, 0.2051, 0.2051], ["N", "16d", 0.5, 0.5, 0.5]], "relaxed_in": "r²SCAN", "starting_structure": "a calculated one from the Materials Project"}, "ground_state": {"method": "r²SCAN", "program": "dft", "energy_above_hull_meV_per_atom": 0, "magnetic_order": "none"}, "notes_on_the_results": {"notes": ["In r²SCAN the crystal has no gap, so any laser would be in resonance.", "A separate calculation of its harmonic spectrum, by frozen waves, found no imaginary mode at its own wavevectors."]}, "run_times": {"this_property": ["r²SCAN DFPT Γ-point phonons with their ground state (28 atoms, 6×6×6 k-mesh): 61 min on 16 vCPUs (AMD EPYC)."]}}